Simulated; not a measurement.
{"material": "amorphous Zr₆₂Si₃₈", "nominal_atomic_percent": {"Si": 38.0, "Zr": 62.0}, "how_its_cells_were_made": "The learned potential PET-MAD-S 1.6 cooled 6 melts of about 100 atoms (starting temperature 2500 to 2800 K) at 28 to 31 K/ps, with its pressure corrected to DFT's, to 45% of their starting temperature, and then to 300 K in a few ps. VASP, in r²SCAN at one k-point, without spin, then relaxed each glass's atoms and volume at 0 K. So fast a quench leaves more disorder than a real glass has, and the composition may really crystallise or unmix.", "cell": "Number 6 of 6. One cell's values scatter about the glass's.", "atoms_in_the_cell": {"Si": 38, "Zr": 62}, "structure": {"method": "A learned potential's quench, relaxed in r²SCAN by VASP.", "cubic_cell_side_angstrom": 12.499, "positions_angstrom": {"Si": [[4.67, 4.57, 10.65], [11.94, 2.61, 11.11], [2.75, 8.48, 1.82], [5.4, 7.84, 12.02], [4.43, 11.58, 2.73], [11.08, 0.34, 11.49], [10.61, 1.38, 5.42], [2.63, 11.92, 10.63], [2.24, 3.4, 1.05], [2.7, 0.35, 8.06], [11.32, 6.14, 7.12], [6.58, 2.57, 5.34], [4.27, 4.98, 7.75], [12.04, 10.57, 8.4], [7.26, 0.56, 7.57], [7.84, 7.16, 2.38], [7.47, 3.08, 1.31], [11.1, 4.52, 2.97], [7.65, 7.34, 7.39], [9.52, 0.51, 2.61], [10.12, 4.3, 11.08], [8.5, 8.17, 9.62], [6.32, 1.09, 10.76], [1.06, 6.75, 2.18], [1.69, 2.55, 5.13], [8.26, 6.05, 11.15], [0.86, 6.15, 10.75], [8.73, 10.23, 5.45], [2.15, 8.03, 6.42], [4.84, 9.14, 9.01], [7.91, 11.99, 9.61], [6.62, 11.23, 1.64], [11.41, 1.99, 7.69], [10.74, 9.34, 0.28], [4.68, 10.35, 6.75], [10.42, 8.66, 4.49], [4.02, 4.27, 2.53], [0.98, 11.74, 3.66]], "Zr": [[1.3, 1.13, 12.45], [3.15, 6.03, 0.35], [3.01, 9.96, 4.5], [10.75, 7.08, 10.97], [8.19, 8.27, 12.48], [6.22, 5.56, 0.51], [10.08, 8.64, 7.28], [1.79, 5.43, 6.65], [3.4, 9.41, 11.35], [2.01, 3.72, 10.81], [2.91, 1.37, 2.92], [0.71, 8.14, 12.46], [9.11, 5.42, 8.64], [3.8, 1.82, 10.1], [0.2, 9.81, 5.88], [5.43, 8.8, 1.99], [10.2, 2.35, 0.7], [12.05, 4.36, 9.04], [8.87, 2.83, 6.97], [3.43, 6.7, 3.93], [9.92, 10.48, 10.33], [6.56, 10.18, 11.13], [12.37, 4.77, 0.39], [8.97, 2.97, 3.8], [7.25, 8.0, 4.82], [4.65, 12.31, 0.06], [10.88, 11.44, 4.38], [0.35, 10.6, 11.1], [4.84, 2.81, 0.31], [5.99, 2.83, 8.29], [6.19, 10.58, 4.49], [4.84, 7.59, 6.7], [9.14, 5.16, 1.1], [10.75, 7.31, 2.07], [4.56, 0.51, 6.01], [2.35, 10.24, 8.22], [9.51, 1.8, 9.8], [6.09, 6.67, 9.62], [7.26, 10.06, 7.73], [0.29, 7.88, 8.67], [0.36, 0.64, 9.42], [8.24, 0.2, 12.47], [9.94, 12.05, 7.41], [0.66, 0.27, 6.22], [6.54, 4.95, 3.45], [8.06, 0.27, 5.01], [4.16, 3.72, 5.24], [7.4, 3.59, 11.04], [2.19, 11.03, 1.25], [6.08, 1.32, 2.96], [3.03, 6.92, 9.31], [5.05, 11.85, 9.07], [0.22, 9.25, 2.87], [11.7, 3.83, 5.66], [11.54, 11.75, 1.36], [0.02, 6.93, 4.8], [1.41, 4.45, 3.37], [2.13, 2.86, 7.72], [9.38, 5.96, 4.95], [12.22, 1.79, 3.17], [8.86, 10.05, 2.57], [6.77, 5.06, 6.43]]}}, "density": {"method": "The volume that VASP's r²SCAN gave after the learned potential's quench.", "known_error": "Against 31 measured amorphous metals it was 3% high on average, and its root-mean-square error in a change was 9%.", "g_per_cm3": 5.72}, "resistivity": {"method": "Calculated by the Kubo–Greenwood formula, in r²SCAN without spin, by our plane-wave PAW DFT code, at 500 eV on a shifted 3×3×3 mesh. The formula's delta function is broadened to a half-width of 0.1 eV at 1/e of its height. The conductivity is averaged over the axes. The structure is VASP's relaxed one, with no thermal motion, so the temperature enters only by the Fermi function. Spin–orbit coupling, localisation beyond the cell, and a real sample's impurities, voids and surfaces are left out.", "known_error": "It narrowly missed our bar on 93 measured amorphous metals with under 40% of Mn, Fe and Co. It was about 10% low on average, and the root-mean-square error of the logarithm was 26% (32% among films), against 53% for one constant. By a split made afterwards, the 71 that are based on transition metals give 21% against 28%, with 83% of clearly different pairs in the right order, where our bar is 85%. All ten that measure over 300 µΩ cm came out at 0.4 to 0.7 of that. Only one of the 93 held nitrogen, and none was a boride or phosphide of an early transition metal.", "at_300_k_microohm_cm": 209.0, "at_other_broadenings_microohm_cm": {"0.05 eV": 216.0, "0.2 eV": 210.0, "0.4 eV": 204.0}, "notes_on_the_results": {"cautions": ["The ten checked alloys that were calculated at over 200 µΩ cm came out at 0.5 to 1.4 of their measured values, and mostly too low."]}}, "density_of_states": {"method": "Our sums over the same levels, in r²SCAN without spin, by our plane-wave PAW DFT code, each broadened by exp(−x²/s²) with s = 0.15 eV, and counting both spins.", "known_error": "It wasn't checked against measurements. A measured Sommerfeld coefficient is larger than the bare one, by the electrons' coupling to vibrations and spins.", "at_the_fermi_level_per_ev_and_atom": 0.67}, "run_times": ["r²SCAN ground state and Kubo–Greenwood sums in our DFT code (100 atoms): 181 s on 16 vCPUs (AMD EPYC)."]}